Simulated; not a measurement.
{"formula": "Sr2Ir4InSb3", "space_group": "P-4m2", "property": "surface energy and work function", "of": {"face": "(1 0 1)", "terminations": ["IrSb, with IrSb at 0.55 Å and IrSb at 1.51 Å beneath it as cut", "2 Sr, with IrIn at 1.03 Å beneath it as cut"]}, "method": {"name": "r²SCAN on a slab", "program": "dft", "known_error": "In our r²SCAN tests, work functions were 0.2 eV too low on average and up to 0.7 (37 faces of 16 crystals), and five elements' mean surface energies within 21% of measurement; compounds' are untested."}, "notes": ["The surface stress is rough: in our test on one face of a metal, it went from 0.8 to 1.9 N/m with the mesh and the thickness.", "The cut breaks 15.1 Sr–Ir (3.40 to 3.55 Å), 13.2 Sr–Sb (3.41 to 3.54 Å), 5.7 Ir–Sb (2.66 to 2.67 Å), 3.8 In–Sb (3.15 Å), 3.8 Ir–Ir (3.15 Å), 1.9 Ir–In (2.67 Å) and 1.9 Sr–In (3.54 Å) bonds per nm², for the two new faces together.", "The slab's two sides differ, so its energy and stress are their means, and any pair of numbers is in the order of the terminations.", "The slab is bare and stoichiometric. A learned potential (PET-OMat) chose its cut and starting positions, from which r²SCAN relaxed it, with its middle held. A reconstruction may have been missed, and no other thickness was tried.", "The values leave out spin–orbit coupling."], "structure": {"cell": {"a": 4.455, "c": 11.033}, "sites": [["Sr", "2g", 0, 0.5, 0.2504], ["Ir", "1a", 0, 0, 0], ["Ir", "1b", 0.5, 0.5, 0], ["Ir", "2g", 0, 0.5, 0.6342], ["In", "1c", 0.5, 0.5, 0.5], ["Sb", "1d", 0, 0, 0.5], ["Sb", "2g", 0, 0.5, 0.8677]], "relaxed_in": "r²SCAN", "starting_structure": "a calculated one from the Alexandria database", "slab": {"atoms": 30, "thickness_A": 12.4, "surface_cell": {"a": 4.45, "b": 11.9, "gamma": 90.0}}}, "values": {"mean_surface_energy_J_per_m2": 1.0, "work_function_eV": [4.91, 2.22], "mean_tensile_surface_stress_averaged_over_directions_N_per_m": 1.2, "outer_atoms_move_out_from_slab_middle_A": [{"Ir": -0.64, "Sb": 0.07}, {"Sr": -0.22}]}, "ground_state": {"method": "r²SCAN", "program": "dft", "energy_above_hull_meV_per_atom": 27, "magnetic_order": "none"}, "notes_on_the_results": {"notes": ["Another cut of this face gives 0.94 J/m², as the mean of its two sides."]}, "run_times": {"this_property": ["The learned potential PET-OMat, first guess at the structure, which DFT may not use (10 atoms): 13 s on 4 vCPUs (AMD EPYC).", "The learned potential PET-OMat, screening and relaxations of candidate slabs, 3 runs (at most 112 atoms): from 39 s (1 face) to 4.8 min (13 faces) on 16 vCPUs (AMD EPYC), summing to 6.7 min.", "r²SCAN relaxation in a fixed cell, 4 runs (cell with vacuum): from 11 s (10 atoms, 81 k-points, 5 steps) to 3.8 min (30 atoms, 36 k-points, 6 steps) on 16 vCPUs, summing to 7.0 min.", "r²SCAN single point, 6 runs: from 24 s (10 atoms, 1,040 k-points) to 2.8 min (30 atoms, 65 k-points, cell with vacuum) on 16 vCPUs, summing to 8.1 min.", "r²SCAN single point (10 atoms, 169 k-points, cell with vacuum): 66 s on 4 vCPUs (Intel Xeon).", "Together these used 5.9 vCPU-hours.", "These runs were for 4 cuts of its faces together."]}}